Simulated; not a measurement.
{"formula": "BeTe", "space_group": "P6_3/mmc", "property": "lattice thermal conductivity", "of": {"temperature_K": 300}, "method": {"name": "harmonic phonons by finite displacements in r²SCAN", "program": "Our DFT code for the forces and phonopy 4.13 for the interpolation, with our own scripts for the force constants and sums", "known_error": "In our tests of r²SCAN, 11 of 136 crystals with a measured structure had an imaginary mode, and in 7 crystals whose lowest mode was at 20i to 73i cm⁻¹, VASP's lay within 9 cm⁻¹ of it."}, "notes": ["The electrons are smeared by 0.15 eV, which weakens any anomaly that comes from the Fermi surface.", "In a metal an imaginary mode can depend on the functional: in our test on a compound without moments, one of about 70i cm⁻¹ in r²SCAN was a real 75 in PBEsol.", "The k-points can move a metal's low modes far: in our tests a denser mesh raised one by half in one metal, and made a large imaginary one real in another.", "The values leave out spin–orbit coupling."], "caution": "Some of these results are doubtful; see the notes after them.", "structure": {"cell": {"a": 3.862, "c": 6.011}, "sites": [["Be", "2a", 0, 0, 0], ["Te", "2c", "1/3", "2/3", 0.25]], "relaxed_in": "r²SCAN", "starting_structure": "a calculated one from the Materials Cloud three-dimensional crystals database, as copied in the data set Massive Atomic Diversity"}, "values": {"conductivity_W_per_m_K": null}, "ground_state": {"method": "r²SCAN", "program": "our DFT code", "energy_above_hull_meV_per_atom": 568, "magnetic_order": "none"}, "notes_on_the_results": {"notes": ["No conductivity was calculated, since the Boltzmann equation needs every phonon to be real.", "The imaginary modes weren't calculated again with more k-points, although too few can make one where the bands are steep.", "There are imaginary modes at 7 of the 8 wavevectors that were calculated. The lowest calculated mode is 224i cm⁻¹ at Γ. It has 93% of its kinetic energy on Be, and moves the atoms mostly along c. Be moves furthest. So the crystal, as calculated, would distort at 0 K, unless zero-point motion prevents it. Heat can make such a structure stable, which harmonic phonons can't show.", "The remaining notes are on the crystal's structure and ground state.", "The crystal lies 568 meV per atom above another structure of this formula, one from the Materials Project in space group F-43m."]}, "run_times": {"this_property": ["Our DFT code, r²SCAN single point (4 atoms, 2,560 k-points): 10 s on 4 vCPUs (AMD EPYC).", "Our DFT code, r²SCAN single point, 18 runs: from 16 s (4 atoms, 2,560 k-points) to 86 s (16 atoms, 640 k-points) on 16 vCPUs, summing to 14 min.", "phonopy, phonon spectrum and thermal properties from given force constants (4 atoms): 2 s on 4 vCPUs (AMD EPYC).", "phonopy, phonon density of states from given force constants (4 atoms): 2 s on 4 vCPUs (AMD EPYC).", "Together these used 3.7 vCPU-hours."]}}